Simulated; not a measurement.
{"material": "amorphous Si₆₆Zr₁₉La₁₅ oxynitride with 31% N", "nominal_atomic_percent": {"La": 5.62, "N": 19.38, "O": 43.13, "Si": 24.75, "Zr": 7.13}, "how_its_cells_were_made": "The learned potential PET-MAD-S 1.6 cooled 6 melts of about 101 atoms (starting temperature 3900 to 4100 K) at 86 to 91 K/ps, with its pressure corrected to DFT's, to 45% of their starting temperature, and then to 300 K in a few ps. VASP, in r²SCAN+rVV10 without spin, then relaxed each glass's atoms and volume at 0 K. Springs kept the hot anions from pairing. So fast a quench leaves more disorder than a real glass has, and the composition may really crystallise or unmix.", "cell": "Number 4 of 6. One cell's values scatter about the glass's.", "atoms_in_the_cell": {"La": 6, "N": 20, "O": 45, "Si": 26, "Zr": 7}, "structure": {"method": "A learned potential's quench, last relaxed in r²SCAN+rVV10 by our DFT code.", "cubic_cell_side_angstrom": 11.146, "positions_angstrom": {"La": [[6.51, 9.8, 5.4], [0.47, 10.38, 1.95], [3.38, 8.88, 0.52], [8.08, 5.95, 0.08], [7.78, 2.91, 3.79], [9.98, 1.72, 6.74]], "N": [[0.47, 4.06, 2.14], [9.65, 8.13, 10.24], [5.67, 5.56, 1.11], [6.73, 9.81, 3.02], [6.95, 7.23, 5.93], [5.54, 2.69, 8.08], [9.36, 2.3, 11.1], [3.19, 4.1, 0.79], [3.97, 7.07, 8.33], [4.66, 3.05, 5.45], [1.7, 1.92, 1.13], [4.79, 4.87, 9.68], [5.48, 5.13, 6.94], [0.6, 6.1, 8.94], [5.74, 5.14, 4.07], [7.47, 1.21, 1.86], [10.32, 6.18, 0.97], [2.92, 4.14, 7.49], [4.44, 2.68, 3.05], [0.89, 3.71, 10.32]], "O": [[5.43, 9.19, 9.37], [7.97, 4.94, 5.46], [2.02, 0.37, 7.73], [2.99, 9.44, 9.02], [9.55, 10.9, 0.4], [7.13, 7.09, 2.86], [1.45, 11.02, 10.38], [1.03, 8.36, 0.47], [9.94, 5.83, 3.72], [7.5, 1.61, 6.17], [0.16, 3.87, 7.59], [9.01, 6.78, 7.51], [3.26, 6.54, 10.97], [4.83, 0.26, 1.68], [4.97, 2.24, 10.69], [8.19, 2.11, 8.53], [10.88, 1.46, 8.75], [7.78, 4.66, 2.26], [8.98, 8.86, 4.94], [9.47, 4.35, 9.37], [7.8, 10.2, 10.13], [7.52, 8.45, 0.69], [7.13, 3.72, 10.17], [7.61, 9.02, 7.81], [10.16, 1.28, 2.25], [10.76, 10.75, 5.88], [1.12, 6.4, 3.02], [0.47, 9.46, 8.43], [5.08, 8.21, 1.59], [10.83, 7.9, 6.24], [1.23, 0.64, 3.78], [0.35, 8.94, 4.0], [9.86, 8.83, 1.46], [1.32, 2.55, 5.67], [2.21, 9.61, 5.55], [4.8, 9.27, 6.83], [3.04, 4.83, 3.91], [1.15, 5.21, 5.55], [9.92, 2.7, 4.58], [2.53, 9.29, 2.78], [2.64, 7.33, 4.72], [6.49, 0.14, 8.07], [3.86, 0.5, 5.08], [6.1, 0.9, 4.04], [6.73, 6.71, 8.78]], "Si": [[4.26, 8.76, 8.23], [11.11, 4.5, 9.14], [10.69, 7.74, 0.49], [10.54, 9.25, 5.33], [4.54, 3.67, 7.02], [2.03, 8.76, 4.21], [1.49, 3.93, 6.57], [4.69, 1.67, 4.42], [6.47, 5.6, 2.56], [8.94, 1.15, 1.12], [6.59, 8.45, 2.06], [5.28, 5.99, 8.41], [1.95, 5.93, 4.32], [6.29, 0.19, 2.46], [8.81, 9.36, 0.06], [1.68, 10.44, 8.87], [7.52, 7.42, 7.52], [10.94, 5.61, 2.42], [1.54, 3.66, 0.83], [8.57, 3.02, 9.84], [4.26, 5.31, 0.3], [6.8, 9.95, 8.94], [5.57, 3.31, 9.7], [4.42, 4.05, 4.04], [6.84, 1.67, 7.64], [6.46, 5.6, 5.61]], "Zr": [[2.62, 5.69, 9.14], [0.33, 2.39, 3.38], [0.23, 1.63, 10.55], [3.8, 2.01, 1.17], [9.13, 6.75, 5.24], [10.67, 7.76, 8.41], [1.97, 0.38, 5.72]]}}, "density": {"method": "The volume that VASP's r²SCAN+rVV10 gave after the learned potential's quench.", "known_error": "It was 4% from the measured density (root mean square) in 45 oxide glasses and dense films.", "g_per_cm3": 3.84}, "thermal_conductivity": {"method": "Calculated by the harmonic theory of Allen and Feldman, in r²SCAN+rVV10 without spin, by our plane-wave PAW DFT code. That relaxed the cell's atoms again at its volume, to 0.003 eV/Å, and found its force constants by perturbation theory, at 500 eV and Γ. They were interpolated to 4×4×4 wavevectors, with the long-ranged forces of the Born charges. A mode's diffusivity sums its couplings to the others by the heat flux, and we gave that sum's delta function a Gaussian's standard deviation of 1.4 meV, which is four spacings of the lower half of the modes. The modes have Bose–Einstein statistics, and the structure is frozen at every temperature. Anharmonicity, the long free paths of sound waves, any electrons' heat and a film's interfaces are left out.", "known_error": "It usually reads low, and it failed its check on films. For about 55 bulk oxide glasses at room temperature, it gave a median 0.8 of the measured value, and 0.65 to 1.1 for eight in ten. About a quarter of those were measured as diffusivities, which we multiplied by our own heat capacities. For 19 oxide and nitride films the median was 0.8 too, but that range was 0.5 to 1.6, and it predicted the changes between one laboratory's films no better than assuming none. In–Zn and In–Ga–Zn oxides read 0.45 to 0.75, and no oxide of Hf or Zr could be checked. Other temperatures are nearly unchecked, and the cold values can be much lower still, as Si₃N₄'s was at 100 K.", "at_300_k_w_per_m_k": 0.782, "along_x_y_and_z_at_300_k_w_per_m_k": [0.776, 0.8, 0.771], "by_temperature_w_per_m_k": {"100 K": 0.372, "150 K": 0.526, "200 K": 0.637, "250 K": 0.72, "300 K": 0.782, "400 K": 0.868, "500 K": 0.92, "600 K": 0.954}}, "dielectric_response": {"method": "Perturbation theory in r²SCAN+rVV10 by our DFT code, on a shifted 2×2×2 mesh, with the ions' part from the harmonic modes at Γ. One soft mode can dominate that part in a cell.", "known_error": "These weren't themselves checked against measurements. In 356 oxide cells both constants were a median 2% above those of a method in VASP, whose static constant erred by about 25% against measured oxides. That one was 1.6 to 1.8 times too high for five of nine films with much La or Zr, and only 0.4 to 0.6 of the four highest measured constants, those of Nb₂O₅, SrTa₂O₆, LaLuO₃ and a bismuth borate.", "electronic_dielectric_constant": 3.56, "static_dielectric_constant": 11.1, "mean_born_charges_e": {"La": 4.16, "N": -2.47, "O": -2.09, "Si": 3.33, "Zr": 4.57}}, "run_times": ["r²SCAN+rVV10 relaxation, perturbation theory with a field and Allen–Feldman sums in our DFT code (104 atoms): 654 s on 16 vCPUs (AMD EPYC)."]}